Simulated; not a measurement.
{"formula": "BaGdCuO2(BO3)", "space_group": "P4bm", "property": "a calculation that gave no result", "of": {"calculation": "magnetocrystalline anisotropy", "settings": {"functional": "r2SCAN", "self-consistent": true}}, "method": {"name": "magnetocrystalline anisotropy, for the crystal as relaxed in r²SCAN+U (U = 3 eV on Cu)", "program": "dft"}, "notes": ["The remaining notes are on the crystal's structure and ground state.", "In our tests on ten oxides and oxychlorides of divalent Cu, the gap in r²SCAN with a U missed measured ones by 0.4 eV on average, and was from 1.0 too narrow to 0.4 too wide.", "r²SCAN+U can choose the wrong magnetic order, or give one to a crystal that really has none."], "caution": "The crystal's structure or ground state is in some doubt; see the notes after the results.", "structure": {"cell": {"a": 5.476, "c": 7.433}, "sites": [["Ba", "2a", 0, 0, 0], ["Gd", "2a", 0, 0, 0.4922], ["Cu", "2b", 0.5, 0, 0.2751], ["B", "2b", 0.5, 0, 0.7532], ["O", "2b", 0.5, 0, 0.9395], ["O", "4c", 0.1567, 0.6567, 0.6643], ["O", "4c", 0.2526, 0.7526, 0.2926]], "relaxed_in": "r²SCAN+U (U = 3 eV on Cu)", "starting_structure": "a calculated one from the Materials Project"}, "ground_state": {"method": "r²SCAN+U", "program": "dft", "energy_above_hull_meV_per_atom": 0, "magnetic_order": "antiferromagnetic", "kind_of_order_is_decided_in_this_method": false}, "notes_on_the_results": {"notes": ["The anisotropy is not settled, since the spins' response to spin–orbit coupling comes out unstable. An unstable response may be the method's fault, or the calculated collinear order may be no minimum.", "The remaining notes are on the crystal's structure and ground state.", "The magnetic order is undecided, since the lowest states are too close to rank with confidence."]}, "run_times": {"this_calculation": ["r²SCAN single point with force-theorem magnetic anisotropy, stopped by an error, 3 runs (18 atoms, 75 k-points, spin-polarised): 95 s to 2.5 min each on 16 vCPUs (Intel Xeon), summing to 6.2 min."]}}